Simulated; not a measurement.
{"formula": "Ca5Au12Al2", "space_group": "C2/m", "property": "orbital make-up of the electronic states", "method": {"name": "r²SCAN, with Löwdin's projections of the states", "program": "our DFT code", "known_error": "In our tests on 61 crystals, our DFT code and VASP agreed within 0.05 eV on a centre and 1 point on a share nine times in ten, but another choice of orbitals often changes a share by 10 to 60% of itself, and typically moves a centre by 0.1 eV, or by 0.3 for an early metal's d and 0.7 for a metal's p."}, "notes": ["Our DFT code projects the states on free atoms' orbitals, made orthogonal by Löwdin's method, and our own script averages over energy, so counts and shares are approximate.", "A shell's centre is the mean energy of the middle 80% of its filled states, over all its element's atoms, and its marks are the means around their 10% and 90% points. Its count includes its share of the bonds, so a formally empty shell has one too.", "Energies are from the Fermi level, and states are counted down to −12 eV, or −17 for Al 3p. A shell may have gaps between its marks, so its centre is a mean and needn't be a level. Weight in a distant band can pull a mark far out, and the centre too.", "Densities of states are of both spins, and are converged to about 5%, except beside narrow peaks and in dips. Those at the Fermi level are averaged over about 0.1 eV, so beside a steep edge they take in its tail.", "The empty d shell of Ca is projected on for the shares, and not for the counts.", "The d shell of Ca is wide enough to take in part of the neighbours' states, so its weight at the Fermi level can be too high.", "These states are calculated without spin–orbit coupling, which would split Au 5d."], "caution": "Some of these results are doubtful; see the notes after them.", "values": {"filled_shells": {"Au 5d": {"electrons_per_atom": 9.8, "centre_eV": -4.86, "lower_mark_eV": -6.3, "upper_mark_eV": -3.4}, "Al 3p": {"electrons_per_atom": 2.5, "centre_eV": -4.09, "lower_mark_eV": -7.3, "upper_mark_eV": -0.6}}, "states_at_the_fermi_level_per_eV_per_atom": 0.35, "mean_states_per_eV_per_atom_in_ranges_from_the_fermi_level": {"−1.5 to 0 eV": 0.28, "−0.3 to 0 eV": 0.34, "0 to 0.3 eV": 0.39, "0 to 1.5 eV": 0.44}, "shares_at_the_fermi_level_percent": {"Ca 3d": 25, "Al 3p": 12, "Au 5d": 12, "the rest": 51}, "states_at_the_fermi_level_per_eV_per_atom_of_its_element": {"Ca 3d": 0.33, "Au 5d": 0.066, "Al 3p": 0.41}}, "structure": {"cell": {"a": 15.681, "b": 7.485, "c": 6.771, "beta": 94.06}, "sites": [["Ca", "2a", 0, 0, 0], ["Ca", "4i", 0.2421, 0, 0.9261], ["Ca", "4i", 0.3034, 0, 0.4465], ["Au", "4i", 0.0932, 0, 0.5951], ["Au", "4i", 0.4435, 0, 0.7677], ["Au", "8j", 0.1015, 0.3052, 0.8513], ["Au", "8j", 0.1481, 0.1857, 0.2506], ["Al", "4h", 0, 0.2841, 0.5]], "relaxed_in": "r²SCAN", "starting_structure": "a calculated one from the Alexandria database"}, "ground_state": {"method": "r²SCAN", "program": "our DFT code", "energy_above_hull_meV_per_atom": 78, "magnetic_order": "none"}, "notes_on_the_results": {"notes": ["Within 1.5 eV of the Fermi level the density of states, per eV and atom and averaged over about 0.1 eV, is highest (0.51) at +1.30 eV. Within 1.5 eV of the Fermi level it is lowest (0.19) at −0.80 eV.", "The rest of the states lies in shells that aren't named, such as most elements' outer s, or in no orbital, as between the atoms. At the Fermi level it is so large that the named shells are a poor description. Most metals' empty p shells aren't projected on, so their neighbours' counts and shares take in part of that weight."]}, "run_times": {"this_property": ["Our DFT code, r²SCAN single point with density of states, 2 runs (19 atoms, 6×6×6 k-mesh, 10×10×10 k-mesh for the density of states): 3.2 to 3.5 min each on 16 vCPUs (Intel Xeon).", "Of these, the runs added for the analysis of the shells (methods run: r²SCAN) used 56 vCPU-minutes.", "Of these, the runs added for the analysis of the Fermi level (methods run: r²SCAN) used 51 vCPU-minutes.", "A calculation may also rest on runs that weren't added for it."]}}